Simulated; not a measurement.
{"formula": "Gd2Ti2O7", "space_group": "C2/m", "property": "phonon spectrum", "method": {"name": "harmonic phonons by finite displacements in r²SCAN", "program": "Our DFT code for the forces and phonopy 4.13 for the interpolation, with our own scripts for the force constants and sums", "known_error": "In our tests of r²SCAN, 11 of 136 crystals with a measured structure had an imaginary mode, and in 7 crystals whose lowest mode was at 20i to 73i cm⁻¹, VASP's lay within 9 cm⁻¹ of it."}, "notes": ["The force constants are from frozen waves at 6 distinct wavevectors, on a superlattice that is at least 10 Å across.", "The LO–TO splitting is from Born charges and ε∞ found by perturbation theory in our DFT code with PBEsol, on the crystal as relaxed in PBEsol, so the longitudinal modes and the highest frequency are less sure than the rest.", "The optical frequencies at Γ are without the shift of the longitudinal modes.", "The zone's boundary is listed only where a wave doubles the cell.", "A negative frequency is an imaginary one.", "Wavevectors q are in the reciprocal axes of the conventional cell. After ≡ comes the shortest equivalent one.", "The remaining notes are on the crystal's structure and ground state.", "In a wide-gap oxide of Ti, V, Nb, Ta, Mo or W, the gap in r²SCAN is typically 0 to 15% below the measured edge of absorption, by our tests.", "r²SCAN can choose the wrong magnetic order, or give one to a crystal that really has none."], "caution": "Some of these results are doubtful; see the notes after them.", "structure": {"cell": {"a": 6.938, "b": 9.421, "c": 5.216, "beta": 101.39}, "sites": [["Gd", "4g", 0, 0.3078, 0], ["Ti", "4i", 0.2406, 0, 0.4067], ["O", "2c", 0, 0, 0.5], ["O", "4i", 0.4159, 0, 0.7219], ["O", "8j", 0.2366, 0.1607, 0.2117]], "relaxed_in": "r²SCAN", "starting_structure": "a calculated one from the Alexandria database"}, "values": {"has_imaginary_modes": true, "most_imaginary_frequency_cm-1": -32, "most_imaginary_at": "q = (1/2, 1/2, 1/2)", "highest_frequency_cm-1": 919, "optical_frequencies_at_gamma_cm-1": [93, 95, 120, 134, 144, 158, 163, 183, 214, 245, 264, 265, 266, 299, 313, 336, 367, 369, 375, 384, 403, 481, 526, 604, 626, 643, 672, 693, 789, 850], "highest_longitudinal_frequency_at_gamma_cm-1": 919, "frequencies_at_zone_boundary_cm-1": {"q = (1/2, 1/2, 1/2)": [-32, 73, 80, 103, 118, 125, 130, 137, 168, 174, 179, 208, 233, 238, 270, 294, 322, 326, 352, 359, 364, 366, 434, 440, 459, 462, 606, 648, 651, 719, 774, 788, 880], "q = (1/2, 1/2, 0)": [-15, 41, 76, 89, 101, 136, 137, 149, 152, 166, 193, 219, 233, 248, 278, 288, 322, 336, 340, 349, 367, 371, 408, 438, 450, 508, 619, 634, 671, 729, 764, 776, 904], "q = (1, 0, 1/2) ≡ (0, 1, 1/2)": [44, 67, 83, 97, 98, 135, 136, 139, 145, 161, 189, 216, 233, 251, 267, 274, 298, 312, 346, 352, 373, 397, 415, 441, 460, 490, 624, 640, 651, 691, 779, 784, 858], "q = (0, 0, 1/2)": [72, 74, 81, 97, 98, 130, 133, 152, 164, 186, 188, 226, 231, 249, 272, 285, 287, 316, 316, 338, 369, 382, 423, 428, 475, 492, 624, 645, 665, 677, 770, 839, 865], "q = (1, 0, 0) ≡ (0, 1, 0)": [74, 88, 103, 107, 107, 130, 136, 152, 172, 174, 196, 223, 226, 246, 268, 268, 312, 313, 328, 338, 398, 403, 410, 413, 429, 495, 601, 634, 661, 725, 781, 816, 858]}, "dispersion_cm-1": {"(ζ, 0, 0)": {"ζ = 0": [0, 0, 0, 95, 113, 120, 134, 144, 161, 163, 183, 219, 245, 265, 266, 271, 313, 323, 336, 367, 369, 375, 384, 475, 481, 526, 623, 643, 672, 693, 727, 789, 912], "ζ = 1/2*": [-34, 73, 74, 86, 101, 128, 135, 141, 156, 170, 186, 208, 239, 264, 267, 290, 324, 339, 344, 357, 362, 367, 400, 443, 479, 485, 622, 639, 670, 727, 757, 777, 905], "ζ = 1": [74, 88, 103, 107, 107, 130, 136, 152, 172, 174, 196, 223, 226, 246, 268, 268, 312, 313, 328, 338, 398, 403, 410, 413, 429, 495, 601, 634, 661, 725, 781, 816, 858]}, "(0, ζ, 0)": {"ζ = 0": [0, 0, 0, 93, 95, 120, 134, 155, 158, 163, 183, 214, 245, 264, 265, 299, 301, 313, 336, 367, 375, 379, 384, 403, 481, 530, 604, 626, 672, 693, 789, 821, 850], "ζ = 1/2*": [36, 57, 81, 95, 108, 130, 136, 153, 164, 168, 195, 222, 227, 252, 265, 288, 305, 307, 336, 355, 373, 390, 399, 408, 468, 505, 601, 631, 679, 701, 785, 821, 854], "ζ = 1": [74, 88, 103, 107, 107, 130, 136, 152, 172, 174, 196, 223, 226, 246, 268, 268, 312, 313, 328, 338, 398, 403, 410, 413, 429, 495, 601, 634, 661, 725, 781, 816, 858]}, "(0, 0, ζ)": {"ζ = 0": [0, 0, 0, 93, 95, 120, 134, 144, 160, 163, 183, 245, 255, 264, 265, 266, 311, 313, 336, 367, 369, 375, 384, 403, 481, 526, 604, 643, 672, 693, 789, 816, 860], "ζ = 1/4*": [44, 51, 81, 93, 100, 101, 144, 156, 156, 166, 190, 235, 242, 258, 272, 273, 300, 309, 326, 355, 372, 378, 398, 417, 478, 512, 611, 652, 662, 687, 777, 830, 863], "ζ = 1/2": [72, 74, 81, 97, 98, 130, 133, 152, 164, 186, 188, 226, 231, 249, 272, 285, 287, 316, 316, 338, 369, 382, 423, 428, 475, 492, 624, 645, 665, 677, 770, 839, 865]}}, "density_of_states": {"bin_width_cm-1": 50, "percent_of_modes": [2, 9, 13, 9, 8, 8, 9, 9, 6, 5, 1, 0, 6, 4, 2, 5, 1, 3, 0], "percent_imaginary": 0.5}, "mean_frequency_cm-1": null, "zero_point_energy_meV_per_atom": null, "vibrational_entropy_J_per_K_mol_atoms": null, "isochoric_heat_capacity_J_per_K_mol_atoms": null}, "ground_state": {"method": "r²SCAN", "program": "our DFT code", "energy_above_hull_meV_per_atom": 44, "magnetic_order": "antiferromagnetic"}, "notes_on_the_results": {"notes": ["There are imaginary modes at 2 of the 6 wavevectors that were calculated. The lowest calculated mode is 32i cm⁻¹ at q = (1/2, 1/2, 1/2). It has 52% of its kinetic energy on Ti, 33% on O and 15% on Gd. O moves furthest. So the crystal would distort at 0 K, unless zero-point motion prevents it. Heat can make such a structure stable, which harmonic phonons can't show. The interpolation between the waves goes down to 46i cm⁻¹, which may be its own error.", "The sums over the modes don't count as values, since they need every mode to be real. With every imaginary mode, which is 0.5% of all, taken as a real one of the same size, the sums over the zone give a mean frequency of 349 cm⁻¹, a zero-point energy of 64.9 meV per atom, and at 298 K an entropy of 21.9 and a heat capacity of 19.2 J/(K·mol of atoms). The lowest gap in the spectrum runs from 530 to 597 cm⁻¹.", "The forces are those of its calculated antiferromagnetic order at 0 K.", "The dispersion's lines are in the reciprocal axes of the conventional cell, and run from Γ up to the wave that doubles the primitive cell. A point with * is interpolated, which is least sure for the lowest branches, and can make a real mode imaginary. At ζ = 0 the longitudinal modes have their shift for that direction. A mode with * that lies below the lowest calculated one may be the interpolation's own error. Here the interpolation may well make the lowest modes too soft.", "The remaining notes are on the crystal's structure and ground state.", "The crystal lies 44 meV per atom above another structure of this formula, one from the Materials Project in space group Fd-3m."]}, "run_times": {"this_property": ["Our DFT code, r²SCAN single point, 23 runs (11 atoms, 64 k-points, spin-polarised): 25 to 46 s each on 4 vCPUs (AMD EPYC), summing to 13 min.", "Our DFT code, r²SCAN single point, 67 runs (22 atoms, 32 k-points, spin-polarised): 18 to 31 s each on 16 vCPUs (AMD EPYC), summing to 26 min.", "Our DFT code, PBEsol single point, 2 runs (11 atoms, spin-polarised): 14 s (60 k-points) and 39 s (240 k-points) on 4 vCPUs (AMD EPYC).", "Our DFT code, PBEsol relaxation (11 atoms, 60 k-points, spin-polarised, 6 steps): 22 s on 4 vCPUs (AMD EPYC).", "Our DFT code, PBEsol single point with band energies, 2 runs (11 atoms, 240 k-points, spin-polarised): 16 s (bands at 21 k-points) and 24 s (bands at 130 k-points) on 16 vCPUs (AMD EPYC).", "Our DFT code, PBEsol DFPT permittivity and Born charges with their ground state (11 atoms, 60 k-points, spin-polarised): 77 s on 16 vCPUs (AMD EPYC).", "phonopy, phonon spectrum and thermal properties from given force constants (11 atoms): 4 s on 4 vCPUs (AMD EPYC).", "phonopy, phonon density of states from given force constants (11 atoms): 2 s on 4 vCPUs (AMD EPYC).", "phonopy, phonon dispersion from given force constants (11 atoms): 1 s on 4 vCPUs (AMD EPYC).", "Together these used 8.4 vCPU-hours."]}}